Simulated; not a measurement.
{"formula": "MnNiSb", "space_group": "F-43m", "property": "formation and cohesive energy", "units": {"formation energy": "eV per atom", "cohesive energy": "eV per atom"}, "notes": ["The measured volume is a single paper's, mostly at room temperature, and other papers' can differ from it by 1 or 2%.", "These energies are for 0 K, without zero-point motion, and without spin–orbit coupling unless their method names it.", "The starting structure is a measured one from the Crystallography Open Database, with 3 atoms in the primitive cell.", "Each ground state has the lowest of a few collinear magnetic orders, which needn't be the real crystal's.", "A method without structure_from relaxed the crystal itself. Its time sums all of its runs on this crystal, with any search of magnetic orders. A method with structure_from starts from that ground state, whose runs its time leaves out, and so does one with relaxed_again_from, which then relaxes the crystal by its own method. Runs on elements and free atoms, which many crystals share, are mostly left out too. Machines differ, so like runs' times can differ severalfold. K-points are counted before symmetry."], "notes_on_several_methods": [{"methods": ["HSE06", "HSEsol", "PBE0", "r²SCAN0", "r²SCANh", "HSE06, corrected for spin–orbit coupling"], "note": "Elemental Ni's magnetic order and energy are in doubt, since its d orbitals have several states. In our tests in HSE06, a ferromagnet of lower symmetry lay 0.05 eV per atom below the cubic one that was compared."}], "calculated": {"the local density approximation": [{"method": "LDA", "program": "our DFT code", "notes": ["Its PAW files were made for PBE, and in tests two programs' LDA formation energies typically differed by 0.01 eV per atom, and by 0.02 in oxides."], "values": {"formation energy": -0.044}, "volume_above_measured_percent": -8.6, "magnetic_order": "ferromagnetic", "vCPU_hours": 0.25, "longest_run": "Our DFT code, LDA relaxation (6 atoms, 392 k-points, spin-polarised, 4 steps): 43 s on 4 vCPUs (AMD EPYC)"}], "GGAs": [{"method": "AM05", "program": "VASP 6.6.1", "values": {"formation energy": -0.15}, "volume_above_measured_percent": -5.6, "magnetic_order": "ferromagnetic", "notes_on_the_results": {"notes": ["Its formation energy is from fcc Mn (space group Fm-3m, not its usual form), ferromagnetic fcc Ni (space group Fm-3m) and rhombohedral Sb (space group R-3m)."]}}, {"method": "BLYP", "program": "our DFT code", "values": {"formation energy": -0.134}, "volume_above_measured_percent": 4.8, "magnetic_order": "ferromagnetic", "vCPU_hours": 0.26, "longest_run": "Our DFT code, BLYP relaxation (6 atoms, 360 k-points, spin-polarised, 4 steps): 49 s on 4 vCPUs (AMD EPYC)"}, {"method": "PBE", "program": "VASP 6.6.1", "values": {"formation energy": -0.177}, "volume_above_measured_percent": -0.7, "magnetic_order": "ferromagnetic"}, {"method": "PBE", "program": "our DFT code", "values": {"formation energy": -0.179}, "volume_above_measured_percent": -0.9, "magnetic_order": "ferromagnetic", "vCPU_hours": 0.12, "longest_run": "Our DFT code, PBE single point (6 atoms, 864 k-points, spin-polarised): 14 s on 4 vCPUs (AMD EPYC)"}, {"method": "PBEsol", "program": "our DFT code", "values": {"formation energy": -0.136}, "volume_above_measured_percent": -5.4, "magnetic_order": "ferromagnetic", "vCPU_hours": 0.11, "longest_run": "Our DFT code, PBEsol single point (6 atoms, 864 k-points, spin-polarised): 13 s on 4 vCPUs (AMD EPYC)"}, {"method": "PBEsol", "program": "VASP 6.6.1", "values": {"formation energy": -0.132}, "volume_above_measured_percent": -5.3, "magnetic_order": "ferromagnetic"}, {"method": "revPBE", "program": "our DFT code", "values": {"formation energy": -0.218}, "volume_above_measured_percent": 1.3, "magnetic_order": "ferromagnetic", "vCPU_hours": 0.36, "longest_run": "Our DFT code, revPBE relaxation (6 atoms, 392 k-points, spin-polarised, 4 steps): 56 s on 4 vCPUs (AMD EPYC)"}, {"method": "RPBE", "program": "our DFT code", "values": {"formation energy": -0.231}, "volume_above_measured_percent": 2.2, "magnetic_order": "ferromagnetic", "vCPU_hours": 0.29, "longest_run": "Our DFT code, RPBE relaxation (6 atoms, 392 k-points, spin-polarised, 4 steps): 53 s on 4 vCPUs (AMD EPYC)"}], "GGAs with dispersion forces": [{"method": "BEEF-vdW", "program": "VASP 6.6.1", "values": {"formation energy": -0.225}, "volume_above_measured_percent": 1.9, "magnetic_order": "ferromagnetic"}, {"method": "optB86b-vdW", "program": "VASP 6.6.1", "values": {"formation energy": -0.167}, "volume_above_measured_percent": -2.9, "magnetic_order": "ferromagnetic"}, {"method": "optB88-vdW", "program": "VASP 6.6.1", "values": {"formation energy": -0.165}, "volume_above_measured_percent": -1.0, "magnetic_order": "ferromagnetic"}, {"method": "PBE+D3", "program": "our DFT code", "values": {"formation energy": -0.192}, "volume_above_measured_percent": -4.3, "magnetic_order": "ferromagnetic", "vCPU_hours": 0.27, "longest_run": "Our DFT code, PBE+D3 relaxation (6 atoms, 392 k-points, spin-polarised, 4 steps): 49 s on 4 vCPUs (AMD EPYC)"}, {"method": "rev-vdW-DF2", "program": "VASP 6.6.1", "values": {"formation energy": -0.161}, "volume_above_measured_percent": -2.6, "magnetic_order": "ferromagnetic"}, {"method": "revPBE+D3", "program": "our DFT code", "caution": "Some of these results are doubtful; see the notes after them.", "values": {"formation energy": -0.213}, "volume_above_measured_percent": -5.3, "magnetic_order": "ferromagnetic", "vCPU_hours": 0.25, "longest_run": "Our DFT code, revPBE+D3 relaxation (6 atoms, 392 k-points, spin-polarised, 4 steps): 49 s on 4 vCPUs (AMD EPYC)", "notes_on_the_results": {"notes": ["D3's coefficients change steeply with this crystal's size, which may have given it a false cell, energy, modulus or magnetic order."]}}, {"method": "rVV10", "program": "VASP 6.6.1", "values": {"formation energy": -0.087}, "volume_above_measured_percent": 1.1, "magnetic_order": "ferromagnetic"}, {"method": "vdW-DF-cx", "program": "VASP 6.6.1", "values": {"formation energy": -0.167}, "volume_above_measured_percent": -4.4, "magnetic_order": "ferromagnetic", "notes_on_the_results": {"notes": ["Its formation energy is from antiferromagnetic fcc Mn (space group Fm-3m, not its usual form), ferromagnetic fcc Ni (space group Fm-3m) and rhombohedral Sb (space group R-3m)."]}}, {"method": "vdW-DF2", "program": "VASP 6.6.1", "values": {"formation energy": -0.088}, "volume_above_measured_percent": 8.7, "magnetic_order": "ferromagnetic"}, {"method": "vdW-DF3-opt2", "program": "VASP 6.6.1", "values": {"formation energy": -0.155}, "volume_above_measured_percent": -3.0, "magnetic_order": "ferromagnetic", "notes_on_the_results": {"notes": ["Its formation energy is from antiferromagnetic fcc Mn (space group Fm-3m, not its usual form), ferromagnetic fcc Ni (space group Fm-3m) and rhombohedral Sb (space group R-3m)."]}}], "meta-GGAs": [{"method": "LAK", "program": "VASP 6.6.1", "values": {"formation energy": -0.321}, "volume_above_measured_percent": 3.8, "magnetic_order": "ferromagnetic"}, {"method": "MS2", "program": "VASP 6.6.1", "notes": ["In our tests on magnetic metals, MS2's runs in VASP on one structure settled in states up to 0.17 eV per atom apart."], "values": {"formation energy": -0.286}, "volume_above_measured_percent": -4.3, "magnetic_order": "ferromagnetic", "notes_on_the_results": {"notes": ["Its formation energy is from antiferromagnetic distorted δ-Mn (space group I4/mmm, not its usual form), ferromagnetic fcc Ni (space group Fm-3m) and rhombohedral Sb (space group R-3m)."]}}, {"method": "revTPSS", "program": "VASP 6.6.1", "notes": ["In our tests this functional took one or more elements, which it isn't run on, to energies that seem too low by over 0.1 eV per atom. A compound could do the same."], "values": {"formation energy": -0.205}, "volume_above_measured_percent": -5.1, "magnetic_order": "ferromagnetic"}, {"method": "r²SCAN", "program": "our DFT code", "values": {"formation energy": -0.38, "cohesive energy": 3.86}, "volume_above_measured_percent": -1.9, "magnetic_order": "ferromagnetic", "vCPU_hours": 0.89, "longest_run": "Our DFT code, r²SCAN relaxation (6 atoms, 392 k-points, spin-polarised, 4 steps): 87 s on 16 vCPUs (Intel Xeon)"}, {"method": "r²SCAN", "program": "VASP 6.6.1", "values": {"formation energy": -0.377, "cohesive energy": 3.84}, "volume_above_measured_percent": -1.7, "magnetic_order": "ferromagnetic"}, {"method": "r²SCAN", "program": "ABINIT 10.8.3", "values": {"formation energy": -0.379}, "volume_above_measured_percent": -1.6, "magnetic_order": "ferromagnetic"}, {"method": "r²SCAN+D3", "program": "our DFT code", "values": {"formation energy": -0.39}, "volume_above_measured_percent": -3.4, "magnetic_order": "ferromagnetic", "vCPU_hours": 0.52, "longest_run": "Our DFT code, r²SCAN+D3 single point (6 atoms, 864 k-points, spin-polarised): 57 s on 4 vCPUs (AMD EPYC)"}, {"method": "r²SCAN+D4", "program": "our DFT code", "values": {"formation energy": -0.388}, "volume_above_measured_percent": -2.9, "magnetic_order": "ferromagnetic", "vCPU_hours": 0.72, "longest_run": "Our DFT code, r²SCAN+D4 single point (6 atoms, 864 k-points, spin-polarised): 64 s on 4 vCPUs (AMD EPYC)"}, {"method": "r²SCAN+rVV10", "program": "our DFT code", "values": {"formation energy": -0.383, "cohesive energy": 4.11}, "volume_above_measured_percent": -3.1, "magnetic_order": "ferromagnetic", "vCPU_hours": 0.26, "longest_run": "Our DFT code, r²SCAN+rVV10 single point (6 atoms, 864 k-points, spin-polarised): 19 s on 4 vCPUs (AMD EPYC)", "notes_on_the_results": {"notes": ["Its formation energy is from antiferromagnetic δ-Mn (space group Im-3m, lower in r²SCAN+rVV10 than its usual form), ferromagnetic fcc Ni (space group Fm-3m) and rhombohedral Sb (space group R-3m)."]}}, {"method": "r²SCAN+rVV10, corrected for spin–orbit coupling", "program": "our DFT code", "structure_from": "r²SCAN+rVV10", "spin_orbit_shift_from": {"formation energy": "r²SCAN+rVV10+SOC in our DFT code"}, "values": {"formation energy": -0.379}, "vCPU_hours": 0.24, "longest_run": "Our DFT code, r²SCAN+rVV10+SOC single point with density of states (3 atoms, 14×14×14 k-mesh): 55 s on 16 vCPUs (AMD EPYC)", "notes_on_the_results": {"notes": ["Its formation energy is from antiferromagnetic δ-Mn (space group Im-3m, lower in r²SCAN+rVV10 than its usual form), ferromagnetic fcc Ni (space group Fm-3m) and rhombohedral Sb (space group R-3m)."]}}, {"method": "r²SCAN, corrected for spin–orbit coupling", "program": "our DFT code", "structure_from": "r²SCAN", "spin_orbit_shift_from": {"formation energy": "r²SCAN+SOC in our DFT code"}, "values": {"formation energy": -0.376}, "vCPU_hours": 0.2, "longest_run": "Our DFT code, r²SCAN+SOC single point with density of states (3 atoms, 14×14×14 k-mesh): 46 s on 16 vCPUs (AMD EPYC)"}], "hybrid functionals": [{"method": "HSE06", "program": "our DFT code", "values": {"formation energy": -0.446}, "volume_above_measured_percent": 0.2, "magnetic_order": "ferromagnetic", "vCPU_hours": 4.7, "longest_run": "Our DFT code, HSE06 relaxation (6 atoms, 216 k-points, spin-polarised, 4 steps): 5.7 min on 16 vCPUs (AMD EPYC)", "notes_on_the_results": {"notes": ["Its formation energy is from antiferromagnetic δ-Mn (space group Im-3m, not its usual form), fcc Ni (space group Fm-3m, antiferromagnetic in the lowest state that our search found in HSE06, unlike the real metal) and rhombohedral Sb (space group R-3m)."]}}, {"method": "HSEsol", "program": "our DFT code", "values": {"formation energy": -0.484}, "volume_above_measured_percent": -3.2, "magnetic_order": "ferromagnetic", "vCPU_hours": 4.9, "longest_run": "Our DFT code, HSEsol relaxation (6 atoms, 216 k-points, spin-polarised, 4 steps): 6.5 min on 16 vCPUs (AMD EPYC)"}, {"method": "PBE0", "program": "our DFT code", "values": {"formation energy": -0.454}, "volume_above_measured_percent": -0.1, "magnetic_order": "ferromagnetic", "vCPU_hours": 6.5, "longest_run": "Our DFT code, PBE0 relaxation (6 atoms, 216 k-points, spin-polarised, 4 steps): 11 min on 16 vCPUs (AMD EPYC)", "notes_on_the_results": {"notes": ["Its formation energy is from antiferromagnetic δ-Mn (space group Im-3m, not its usual form), fcc Ni (space group Fm-3m, antiferromagnetic in the lowest state that our search found in PBE0, unlike the real metal) and rhombohedral Sb (space group R-3m)."]}}, {"method": "r²SCAN0", "program": "our DFT code", "values": {"formation energy": -0.421}, "volume_above_measured_percent": -0.5, "magnetic_order": "ferromagnetic", "vCPU_hours": 6.2, "longest_run": "Our DFT code, r²SCAN0 relaxation (6 atoms, 216 k-points, spin-polarised, 4 steps): 11 min on 16 vCPUs (Intel Xeon)", "notes_on_the_results": {"notes": ["Its formation energy is from antiferromagnetic δ-Mn (space group Im-3m, not its usual form), fcc Ni (space group Fm-3m, antiferromagnetic in the lowest state that our search found in r²SCAN0, unlike the real metal) and rhombohedral Sb (space group R-3m)."]}}, {"method": "r²SCANh", "program": "our DFT code", "values": {"formation energy": -0.43}, "volume_above_measured_percent": -1.3, "magnetic_order": "ferromagnetic", "vCPU_hours": 4.5, "longest_run": "Our DFT code, r²SCANh single point (6 atoms, 216 k-points, spin-polarised): 4.7 min on 16 vCPUs (Intel Xeon)"}, {"method": "HSE06, corrected for spin–orbit coupling", "program": "our DFT code", "structure_from": "HSE06", "spin_orbit_shift_from": {"formation energy": "r²SCAN+SOC in our DFT code"}, "values": {"formation energy": -0.443}, "vCPU_hours": 0.27, "longest_run": "Our DFT code, r²SCAN+SOC single point with density of states (3 atoms, 14×14×14 k-mesh): 61 s on 16 vCPUs (AMD EPYC)", "notes_on_the_results": {"notes": ["Its formation energy is from antiferromagnetic δ-Mn (space group Im-3m, not its usual form), fcc Ni (space group Fm-3m, antiferromagnetic in the lowest state that our search found in HSE06, unlike the real metal) and rhombohedral Sb (space group R-3m)."]}}]}, "without_a_value": [{"methods": ["PBE+U in our DFT code"], "why": "It ran, and gave no value of this that we count."}, {"methods": ["B3LYP in our DFT code"], "why": "It ran, and gave no value of this that we count. Its report says: Elemental Sb couldn't be calculated in B3LYP, so there is no formation energy."}, {"methods": ["SCAN in VASP"], "why": "Our set-up doesn't run it."}, {"methods": ["r²SCAN-L in VASP"], "why": "Our set-up doesn't run it."}, {"methods": ["OFR2 in VASP"], "why": "It gave no result. The electrons did not reach self-consistency."}], "notes_on_the_results": {"notes_on_several_methods": [{"methods": ["BLYP", "PBE", "PBEsol", "revPBE", "RPBE", "BEEF-vdW"], "note": "Its formation energy is from α-Mn (space group I-43m, taken as ferrimagnetic, unlike the real metal), ferromagnetic fcc Ni (space group Fm-3m) and rhombohedral Sb (space group R-3m)."}, {"methods": ["optB86b-vdW", "optB88-vdW", "PBE+D3", "rev-vdW-DF2", "revPBE+D3", "rVV10", "vdW-DF2", "revTPSS"], "note": "Its formation energy is from antiferromagnetic γ-Mn (space group I4/mmm, not its usual form), ferromagnetic fcc Ni (space group Fm-3m) and rhombohedral Sb (space group R-3m)."}, {"methods": ["LAK", "r²SCAN+D3", "r²SCAN+D4", "HSEsol", "r²SCANh"], "note": "Its formation energy is from antiferromagnetic δ-Mn (space group Im-3m, not its usual form), ferromagnetic fcc Ni (space group Fm-3m) and rhombohedral Sb (space group R-3m)."}, {"methods": ["r²SCAN", "r²SCAN, corrected for spin–orbit coupling"], "note": "Its formation energy is from antiferromagnetic δ-Mn (space group Im-3m, lower in r²SCAN than its usual form), ferromagnetic fcc Ni (space group Fm-3m) and rhombohedral Sb (space group R-3m)."}]}}